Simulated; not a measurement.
{"formula": "C12H9O3PSe", "space_group": "R3c", "property": "electric field gradients and quadrupole couplings", "method": {"name": "r²SCAN+rVV10", "program": "dft", "known_error": "In our tests on 74 crystals, 83 quadrupole couplings of various elements lay typically 10% from the measured ones, and within 25% four times in five, though small ones can be far off."}, "notes": ["The gradients are for atoms at rest. Vzz is the tensor's principal value of largest size. A coupling is the size of eQVzz/h, for the isotope's tabulated quadrupole moment Q (Stone, IAEA, INDC(NDS)-0833, 2021). A site's number counts its element's sites in the structure's order.", "Our tests had no ²H. Where water or a CH₃, NH₃ or NH₄ group turns, a measured coupling is an average, and can be far smaller.", "The remaining notes are on the crystal's structure and ground state.", "In a crystal of molecules, the gap in r²SCAN+rVV10 was typically 35 to 45% narrower than by G₀W₀ in our tests."], "values": {"sites": {"C1": {"Vzz_1e21_V_per_m2": 3.43, "asymmetry": 0.36}, "C2": {"Vzz_1e21_V_per_m2": 1.85, "asymmetry": 0.48}, "C3": {"Vzz_1e21_V_per_m2": -3.76, "asymmetry": 0.62}, "C4": {"Vzz_1e21_V_per_m2": 2.58, "asymmetry": 0.28}, "H1": {"Vzz_1e21_V_per_m2": 2.78, "asymmetry": 0.1, "isotope": "2H", "quadrupole_coupling_size_MHz": 0.192, "highest_NQR_line_MHz": 0.149}, "H2": {"Vzz_1e21_V_per_m2": 2.94, "asymmetry": 0.05, "isotope": "2H", "quadrupole_coupling_size_MHz": 0.203, "highest_NQR_line_MHz": 0.155}, "H3": {"Vzz_1e21_V_per_m2": 2.96, "asymmetry": 0.06, "isotope": "2H", "quadrupole_coupling_size_MHz": 0.204, "highest_NQR_line_MHz": 0.156}, "P": {"Vzz_1e21_V_per_m2": -1.36, "asymmetry": 0.0}, "O": {"Vzz_1e21_V_per_m2": 13.8, "asymmetry": 0.09, "Vzz_axis": "at right angles to c", "isotope": "17O", "quadrupole_coupling_size_MHz": 8.53, "highest_NQR_line_MHz": 2.56}, "Se": {"Vzz_1e21_V_per_m2": 50.2, "asymmetry": 0.0}}}, "structure": {"cell": {"a": 12.389, "c": 13.011}, "sites": [["C", "18b", -0.002, 0.1303, 0], ["C", "18b", 0.0217, 0.3951, 0.5966], ["C", "18b", 0.0647, 0.3357, 0.6578], ["C", "18b", 0.0796, 0.222, 0.9357], ["H", "18b", 0.0302, 0.2393, 0.6778], ["H", "18b", 0.0663, 0.2248, 0.398], ["H", "18b", 0.0832, 0.3973, 0.8866], ["P", "6a", 0, 0, 0.055], ["O", "18b", 0.1748, 0.4188, 0.7016], ["Se", "6a", 0, 0, 0.2177]], "relaxed_in": "r²SCAN+rVV10", "starting_structure": "a measured one from the Crystallography Open Database"}, "ground_state": {"method": "r²SCAN+rVV10", "program": "dft", "energy_above_hull_meV_per_atom": 379, "magnetic_order": "none"}, "notes_on_the_results": {"notes": ["Among the atoms of O, Vzz lies along 6 different directions.", "By Löwdin's projections, O's p orbital along the axis of Vzz holds 1.28 electrons, and the two across it 1.67 each on average. These counts move charge from anions to cations, so they compare only between sites with like neighbours, and to about 0.03 electron. In our tests such counts followed large changes of a gradient, but not always those of about 10%.", "The remaining notes are on the crystal's structure and ground state.", "Its volume ends 8% smaller than in the measured structure from which it began. The calculation leaves out thermal and zero-point expansion."]}, "run_times": {"this_property": ["r²SCAN+rVV10 single point with electric field gradients (52 atoms, 108 k-points): 17 s on 16 vCPUs (AMD EPYC).", "r²SCAN+rVV10 single point (52 atoms, 108 k-points): 18 s on 16 vCPUs (AMD EPYC).", "Together these used 9.3 vCPU-minutes."]}}